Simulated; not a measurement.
{"formula": "PdC10N2H10I2", "space_group": "C2/m", "property": "spin–orbit splittings at the band edges", "method": {"name": "r²SCAN with spin–orbit coupling", "program": "dft", "known_error": "In our tests on 11 semiconductors with no atom heavier than tellurium, r²SCAN's split-off energies were typically 5% under the measured ones (in Carrier and Wei, arXiv:cond-mat/0403409), while its gaps are usually too narrow, and its spin splittings have had only one test against measurement (Sakano et al., arXiv:1205.3005)."}, "notes": ["The bands, and so the gap, were made self-consistent with spin–orbit coupling, with no atom moved.", "The crystal has an inversion, which with time reversal keeps every level twofold, so no band's spins are split.", "Coordinates of k are in the reciprocal axes of the conventional cell."], "caution": "The crystal's structure or ground state is in some doubt; see the notes after the results.", "structure": {"cell": {"a": 7.611, "b": 15.224, "c": 5.498, "beta": 93.88}, "sites": [["N", "4g", 0, 0.1328, 0], ["H", "4g", 0, 0.386, 0], ["H", "8j", 0.1164, 0.1375, 0.6724], ["H", "8j", 0.1235, 0.3022, 0.6609], ["Pd", "2a", 0, 0, 0], ["C", "4g", 0, 0.3147, 0], ["C", "8j", 0.0648, 0.1772, 0.8152], ["C", "8j", 0.0673, 0.2681, 0.8102], ["I", "4i", 0.259, 0, 0.3455]], "relaxed_in": "r²SCAN+rVV10", "starting_structure": "a measured one from the Crystallography Open Database"}, "values": {"r²SCAN_gap_without_the_coupling_eV": 1.92, "r²SCAN_gap_with_the_coupling_eV": 1.83, "valence_top_at": "near k = (0.33, 0, 0.46)", "conduction_bottom_at": "Γ", "valence_spin_splitting_meV": 0, "valence_spin_splitting_coefficient_α_eV_Å": 0, "conduction_spin_splitting_meV": 0, "conduction_spin_splitting_coefficient_α_eV_Å": 0}, "ground_state": {"method": "r²SCAN+rVV10", "program": "dft", "energy_above_hull_meV_per_atom": 212, "magnetic_order": "none"}, "notes_on_the_results": {"notes": ["Without the coupling, neither edge is a threefold level that lies clear of the other bands, so no split-off energy is given.", "The remaining notes are on the crystal's structure and ground state.", "Its volume ends 7% smaller and its cell's a ends 13% shorter than in the measured structure from which it began. The calculation leaves out thermal and zero-point expansion.", "In our tests on crystals of molecules, so narrow a gap in r²SCAN+rVV10 was typically 25 to 40% narrower than HSE06's."]}, "run_times": {"this_property": ["r²SCAN single point (25 atoms, 36 k-points): 18 s on 4 vCPUs (AMD EPYC).", "r²SCAN single point (25 atoms, 120 k-points): 8 s on 16 vCPUs (AMD EPYC).", "r²SCAN single point with band energies, 4 runs (25 atoms, 36 k-points): from 5 s (bands at 15 k-points) to 12 s (bands at 85 k-points) on 16 vCPUs (AMD EPYC), summing to 33 s.", "r²SCAN+SOC single point with band energies (25 atoms, 36 k-points, with a search for the band edges over many further k-points): 15 s on 16 vCPUs (AMD EPYC).", "Together these used 16 vCPU-minutes."]}}